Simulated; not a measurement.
{"material": "MoN on GaP(110)", "family": "semiconductors under one contact", "design": {"semiconductor": "GaP", "face": "(110)", "contact": "MoN"}, "name": "MoN on GaP(110)", "semiconductor": "GaP", "semiconductor_face": "(110)", "contact": "MoN", "contact_structure": "rock salt", "contact_space_group": "Fm-3m", "spin": "none, so any magnetic order is left out", "terminating_element": null, "segregated_element": null, "method": "Periodic cells of alternating semiconductor and contact, each with two interfaces and its own orientation of the contact, which takes the strain. The learned potential PET-MAD chose each cell's endings and arrangement. Our DFT code then relaxed all but the semiconductor's middle in r²SCAN (PAW, 480 eV). A barrier joins r²SCAN's Fermi level to the bulk's HSE06 band edges through the electrostatic potential in that middle, with spin–orbit coupling in the valence edge. It and the interface energy are means of the cell's two interfaces. The interface energy is against the bulk semiconductor and a bulk supercell of the strained contact that is free to distort, at the chemical potentials given, which are in the middle of any range that is left free, and against the pure element for any added atoms. That supercell has the area in which the cell was searched, and is at least 8 Å thick. The interface energy with no reservoir has each cell at the potentials that favour it least, of those that the two crystals allow. A relaxation has settled once its forces are under 0.12 eV/Å and the next step promises under 0.03 eV, or once they are under 0.35 eV/Å and two steps have gained under 0.03 eV.", "check_against_measurements": {"summary": "The calculated electron barriers were compared with 84 published values, for cleanly laid metals and a few silicides on 16 semiconductors, and their difference between two semiconductors under one contact was 0.42 eV off (root mean square), or 0.38 eV without two partly finished cases. Diamond, SiC, GaN and ZnO were then set aside, as their barriers had been 0.6 to 1.2 eV off in separate checks of changing the contact, and on the other eleven it was 0.30 eV off, against 0.58 eV for predicting none, with barriers that were 0.16 eV too low on average, and nearly 0.4 eV on ZnS, ZnTe and CdTe. The difference between two contacts on one III–V crystal was worse than predicting none, and so was that between two nitrides or other such compounds on Si or Ge. On Ge, counting a later comparison, six of the seven contacts that were calculated under 0.35 eV measure 0.49 to 0.60. The ordered alloys, InAs, GaSb, AlSb, AlP, BP, BAs, BeTe, CdSe, the polar faces of CdS, compound contacts on any of these but Si and Ge, hole barriers, interface energies and the effect of changing the face are unchecked.", "properties": {"electron barrier": {"bar": "missed, with an error in a change of 0.42 eV, against a bar of 0.40 and 1.50 for predicting no change, once two partly finished cases are counted", "least_change_taken_as_resolved": "0.45 eV"}}, "failed": {"a barrier's change between two contacts on one III–V crystal": "an error in a change of 0.22 eV, against a bar of 0.40 and 0.17 for predicting no change", "a barrier's change between two nitrides or other such compounds on Si or Ge": "an error in a change of 0.36 eV, against a bar of 0.40 and 0.26 for predicting no change"}}, "notes": ["every interface is clean and at 0 K; the search lets the outer 3 to 4 Å of each crystal mix, which for a reactive metal can take up most or all of the contact, as that may be only 11 Å thick", "the search is short and can miss the lowest arrangement, and the barriers have no image lowering or band bending", "the k-mesh is shifted to leave out the zone's centre, so states at a band's very edge aren't sampled; a negative barrier means that the Fermi level lies in the band, and its size is rough", "VASP supplied the band edges' small steps from the k-mesh to the true extrema, and the spin–orbit shift"], "caution": "Some of these results are doubtful; see the notes after them.", "electron_barrier_eV": 1.15, "hole_barrier_eV": 1.09, "hse06_band_gap_eV": 2.23, "interface_energy_J_per_m2": 0.59, "interface_energy_with_no_reservoir_J_per_m2": 0.74, "values_are": "means over the cells", "cells_without_a_result": 0, "barrier_standard_error_eV": 0.13, "barrier_standard_error_is": "from these cells' scatter", "chemical_potentials_against_the_elements_eV": {"Ga": -0.53, "P": -0.53, "Mo": -0.08, "N": -0.08}, "cells": [{"contact_face": "(111)", "contact_strains_percent": [2.9, -5.5], "area_angstrom2": 63.0, "formula": "Ga45Mo42N48P44", "electron_barrier_eV": 0.92, "hole_barrier_eV": 1.31, "interface_energy_J_per_m2": 0.7, "rough_electron_barriers_at_the_semiconductors_upper_and_lower_faces_from_the_field_in_its_middle_eV": [0.72, 1.12], "k_mesh": [6, 2, 1], "largest_force_eV_per_angstrom": 0.106, "relaxation_settled": true, "thickest_mixed_layer_angstrom": 0.0, "contact_atoms": 90, "contact_atoms_over_3.6_angstrom_from_the_semiconductors": 57, "structure_from_the_learned_potential": {"lattice_angstrom": [[0.0, 5.45, 0.0], [-11.561, 0.0, 0.0], [0.951, 1.907, 43.211]], "species": ["N", "N", "N", "N", "N", "N", "N", "N", "Mo", "Mo", "Mo", "Mo", "Mo", "Mo", "Mo", "Mo", "N", "N", "N", "N", "N", "N", "N", "N", "Ga", "P", "P", "Ga", "P", "Ga", "P", "Ga", "Ga", "Ga", "P", "P", "P", "P", "Ga", "P", "Ga", "Ga", "Ga", "Ga", "Ga", "P", "P", "P", "Ga", "P", "Ga", "P", "Ga", "P", "Ga", "P", "Ga", "P", "Ga", "P", "Ga", "P", "Ga", "P", "Ga", "P", "Ga", "P", "Ga", "P", "Ga", "P", "Ga", "P", "Ga", "P", "Ga", "P", "Ga", "P", "Ga", "P", "Ga", "P", "Ga", "P", "Ga", "P", "Ga", "P", "P", "P", "P", "Ga", "Ga", "Ga", "Ga", "Ga", "Ga", "P", "P", "P", "P", "Ga", "Ga", "P", "P", "Ga", "Ga", "Ga", "Ga", "P", "P", "Mo", "Mo", "N", "N", "N", "N", "N", "N", "N", "N", "Mo", "Mo", "Mo", "Mo", "Mo", "Mo", "Mo", "Mo", "N", "N", "N", "N", "N", "N", "N", "N", "Mo", "Mo", "Mo", "Mo", "Mo", "Mo", "Mo", "Mo", "N", "N", "N", "N", "N", "N", "N", "N", "Mo", "Mo", "Mo", "Mo", "Mo", "Mo", "Mo", "Mo", "N", "N", "N", "N", "N", "N", "N", "N", "Mo", "Mo", "Mo", "Mo", "Mo", "Mo", "Mo", "Mo"], "cartesian_positions_angstrom": [[-2.381, 2.774, -17.784], [-3.829, 5.582, -17.73], [-5.302, 2.782, -17.756], [-8.177, 2.753, -17.692], [-6.787, 5.41, -17.669], [-0.937, 5.432, -17.661], [-11.076, 2.798, -17.668], [-9.62, 5.557, -17.52], [-2.295, 1.108, -16.397], [-5.398, 1.013, -16.373], [-11.172, 1.125, -16.243], [-8.077, 1.122, -16.238], [-3.74, 3.599, -16.286], [-6.792, 3.589, -16.232], [-1.04, 3.587, -16.237], [-9.542, 3.614, -16.175], [-5.21, 4.662, -15.377], [-3.872, 1.88, -15.366], [-2.494, 4.742, -15.292], [-11.122, 4.667, -15.201], [-8.113, 4.709, -15.126], [-9.62, 1.872, -14.961], [-6.587, 1.941, -14.922], [-1.089, 1.949, -14.907], [-3.833, 5.571, -13.818], [-6.002, 1.342, -13.404], [-1.657, 1.338, -13.392], [-11.413, 5.273, -13.38], [-9.632, 1.348, -13.317], [-7.823, 5.322, -13.307], [-3.84, 4.126, -11.75], [-5.768, 2.782, -11.57], [-1.904, 2.784, -11.569], [-9.628, 2.72, -11.433], [-11.521, 4.053, -11.432], [-7.721, 4.039, -11.415], [-1.945, 1.372, -9.664], [-5.742, 1.367, -9.664], [-3.841, 5.419, -9.742], [-9.623, 1.336, -9.555], [-0.009, 5.481, -9.574], [-7.677, 5.475, -9.563], [-5.751, 2.719, -7.714], [-1.94, 2.721, -7.713], [-9.628, 2.753, -7.668], [-3.847, 4.1, -7.761], [-0.012, 4.084, -7.682], [-7.681, 4.082, -7.674], [-0.005, 0.007, -5.765], [-1.932, 1.363, -5.786], [-7.695, 0.009, -5.762], [-9.631, 1.36, -5.771], [-3.849, -0.01, -5.795], [-5.766, 1.363, -5.786], [-9.634, 2.725, -3.854], [0.0, 4.088, -3.854], [-5.781, 2.725, -3.854], [-7.708, 4.088, -3.854], [-1.927, 2.725, -3.854], [-3.854, 4.088, -3.854], [-7.708, 0.0, -1.927], [-9.634, 1.362, -1.927], [-3.854, 0.0, -1.927], [-5.781, 1.362, -1.927], [0.0, 0.0, -1.927], [-1.927, 1.362, -1.927], [-5.781, 2.725, 0.0], [-7.708, 4.088, 0.0], [-1.927, 2.725, 0.0], [-3.854, 4.088, 0.0], [-9.634, 2.725, 0.0], [0.0, 4.088, 0.0], [-3.854, 0.0, 1.927], [-5.781, 1.362, 1.927], [0.0, 0.0, 1.927], [-1.927, 1.362, 1.927], [-7.708, 0.0, 1.927], [-9.634, 1.362, 1.927], [-1.927, 2.725, 3.854], [-3.854, 4.088, 3.854], [-9.634, 2.725, 3.854], [0.0, 4.088, 3.854], [-5.781, 2.725, 3.854], [-7.708, 4.088, 3.854], [-0.004, 0.011, 5.739], [-1.94, 1.357, 5.78], [-7.703, -0.003, 5.777], [-9.629, 1.357, 5.781], [-3.865, -0.004, 5.781], [-5.784, 1.363, 5.802], [-11.569, 4.072, 7.629], [-7.703, 4.071, 7.721], [-3.872, 4.074, 7.729], [-1.949, 2.725, 7.693], [-9.629, 2.725, 7.694], [-5.786, 2.708, 7.743], [-11.568, 5.516, 9.46], [-7.7, 5.439, 9.627], [-3.88, 5.43, 9.648], [-1.966, 1.346, 9.623], [-9.614, 1.355, 9.632], [-5.79, 1.34, 9.707], [-0.015, 4.055, 11.238], [-1.897, 2.774, 11.507], [-9.69, 2.788, 11.52], [-7.683, 4.064, 11.603], [-3.907, 4.036, 11.622], [-5.793, 2.446, 11.774], [-7.57, 0.646, 13.106], [-4.066, 0.642, 13.124], [-11.572, 5.224, 13.151], [-1.767, 1.306, 13.362], [-9.848, 1.34, 13.398], [-7.332, 3.315, 14.03], [-4.248, 3.317, 14.07], [-5.798, 4.347, 14.711], [-8.762, 4.312, 14.906], [-2.812, 4.322, 14.913], [-0.01, 4.341, 14.852], [-1.482, 1.589, 15.041], [-7.24, 1.547, 15.088], [-10.094, 1.616, 15.082], [-4.331, 1.586, 15.157], [-0.054, 2.705, 16.169], [-10.137, 5.051, 16.114], [-1.433, 5.065, 16.118], [-5.84, 2.632, 16.212], [-4.347, 5.16, 16.12], [-7.233, 5.142, 16.128], [-8.646, 2.639, 16.252], [-2.818, 2.645, 16.257], [-0.01, 0.782, 17.385], [-5.802, 0.811, 17.423], [-8.655, 0.739, 17.393], [-2.91, 0.738, 17.398], [-10.126, 3.524, 17.674], [-4.353, 3.537, 17.708], [-1.439, 3.559, 17.704], [-7.219, 3.561, 17.733], [-4.368, 5.443, 18.782], [-2.91, 2.603, 19.013], [-7.211, 5.45, 18.794], [-5.784, 2.614, 19.04], [-10.139, 5.46, 18.766], [-8.664, 2.601, 19.017], [-1.43, 5.471, 18.78], [-11.561, 2.591, 18.99], [-2.912, 0.677, 20.075], [-1.445, 2.936, 20.53], [-5.791, 0.714, 20.155], [-4.342, 2.92, 20.559], [-8.679, 0.669, 20.08], [-7.236, 2.93, 20.566], [0.004, 0.724, 20.14], [-10.118, 2.921, 20.54], [-5.78, 4.389, 21.208], [-4.26, 1.194, 21.666], [-8.686, 4.367, 21.197], [-7.331, 1.207, 21.681], [-11.539, 4.389, 21.174], [-10.022, 1.212, 21.675], [-2.904, 4.367, 21.174], [-1.526, 1.205, 21.641], [-4.335, 4.574, 22.816], [-2.896, 1.942, 23.022], [-7.251, 4.563, 22.844], [-5.802, 1.862, 22.978], [-10.099, 4.555, 22.854], [-8.684, 1.891, 23.119], [-1.442, 4.592, 22.789], [0.019, 1.87, 22.966], [-7.236, 2.863, 24.27], [-5.798, 0.105, 24.178], [-10.121, 2.876, 24.287], [-8.678, 0.115, 24.246], [-1.412, 2.891, 24.176], [-11.541, 0.116, 24.165], [-4.376, 2.892, 24.213], [-2.897, 0.178, 24.176]]}, "structure_relaxed_in_r2scan": {"lattice_angstrom": [[0.0, 5.45, 0.0], [-11.561, 0.0, 0.0], [1.085, 1.904, 43.33]], "species": ["N", "N", "N", "N", "N", "N", "N", "N", "Mo", "Mo", "Mo", "Mo", "Mo", "Mo", "Mo", "Mo", "N", "N", "N", "N", "N", "N", "N", "N", "Ga", "P", "P", "Ga", "P", "Ga", "P", "Ga", "Ga", "Ga", "P", "P", "P", "P", "Ga", "P", "Ga", "Ga", "Ga", "Ga", "Ga", "P", "P", "P", "Ga", "P", "Ga", "P", "Ga", "P", "Ga", "P", "Ga", "P", "Ga", "P", "Ga", "P", "Ga", "P", "Ga", "P", "Ga", "P", "Ga", "P", "Ga", "P", "Ga", "P", "Ga", "P", "Ga", "P", "Ga", "P", "Ga", "P", "Ga", "P", "Ga", "P", "Ga", "P", "Ga", "P", "P", "P", "P", "Ga", "Ga", "Ga", "Ga", "Ga", "Ga", "P", "P", "P", "P", "Ga", "Ga", "P", "P", "Ga", "Ga", "Ga", "Ga", "P", "P", "Mo", "Mo", "N", "N", "N", "N", "N", "N", "N", "N", "Mo", "Mo", "Mo", "Mo", "Mo", "Mo", "Mo", "Mo", "N", "N", "N", "N", "N", "N", "N", "N", "Mo", "Mo", "Mo", "Mo", "Mo", "Mo", "Mo", "Mo", "N", "N", "N", "N", "N", "N", "N", "N", "Mo", "Mo", "Mo", "Mo", "Mo", "Mo", "Mo", "Mo", "N", "N", "N", "N", "N", "N", "N", "N", "Mo", "Mo", "Mo", "Mo", "Mo", "Mo", "Mo", "Mo"], "cartesian_positions_angstrom": [[-2.541, 2.815, -17.812], [-3.921, 5.572, -17.797], [-5.424, 2.774, -17.823], [-8.307, 2.766, -17.756], [-6.933, 5.438, -17.78], [-1.066, 5.46, -17.745], [-11.205, 2.826, -17.735], [-9.732, 5.592, -17.638], [-2.36, 1.08, -16.416], [-5.54, 0.94, -16.394], [-11.286, 1.148, -16.285], [-8.185, 1.098, -16.29], [-3.839, 3.528, -16.281], [-6.991, 3.526, -16.258], [-1.203, 3.604, -16.211], [-9.699, 3.534, -16.176], [-5.388, 4.643, -15.58], [-3.99, 1.853, -15.409], [-2.69, 4.75, -15.224], [-11.252, 4.675, -15.229], [-8.22, 4.653, -15.14], [-9.722, 1.853, -14.985], [-6.68, 1.919, -14.96], [-1.193, 1.981, -14.931], [-3.717, 5.664, -13.701], [-6.012, 1.287, -13.468], [-1.653, 1.384, -13.38], [-11.458, 5.275, -13.399], [-9.671, 1.326, -13.344], [-7.861, 5.302, -13.349], [-3.861, 4.144, -11.726], [-5.788, 2.747, -11.619], [-1.913, 2.808, -11.546], [-9.652, 2.714, -11.46], [-11.532, 4.07, -11.434], [-7.736, 4.026, -11.443], [-1.954, 1.372, -9.658], [-5.76, 1.374, -9.675], [-3.862, 5.423, -9.721], [-9.627, 1.342, -9.572], [-0.013, 5.491, -9.582], [-7.687, 5.468, -9.595], [-5.764, 2.718, -7.728], [-1.947, 2.72, -7.719], [-9.632, 2.749, -7.686], [-3.855, 4.1, -7.746], [-0.017, 4.086, -7.69], [-7.689, 4.088, -7.688], [-0.006, 0.004, -5.776], [-1.933, 1.364, -5.782], [-7.7, 0.006, -5.775], [-9.634, 1.362, -5.774], [-3.855, -0.006, -5.798], [-5.774, 1.366, -5.786], [-9.634, 2.725, -3.854], [0.0, 4.088, -3.854], [-5.781, 2.725, -3.854], [-7.708, 4.088, -3.854], [-1.927, 2.725, -3.854], [-3.854, 4.088, -3.854], [-7.708, 0.0, -1.927], [-9.634, 1.362, -1.927], [-3.854, 0.0, -1.927], [-5.781, 1.362, -1.927], [0.0, 0.0, -1.927], [-1.927, 1.362, -1.927], [-5.781, 2.725, 0.0], [-7.708, 4.088, 0.0], [-1.927, 2.725, 0.0], [-3.854, 4.088, 0.0], [-9.634, 2.725, 0.0], [0.0, 4.088, 0.0], [-3.854, 0.0, 1.927], [-5.781, 1.362, 1.927], [0.0, 0.0, 1.927], [-1.927, 1.362, 1.927], [-7.708, 0.0, 1.927], [-9.634, 1.362, 1.927], [-1.927, 2.725, 3.854], [-3.854, 4.088, 3.854], [-9.634, 2.725, 3.854], [0.0, 4.088, 3.854], [-5.781, 2.725, 3.854], [-7.708, 4.088, 3.854], [0.0, 0.008, 5.749], [-1.932, 1.365, 5.788], [-7.705, 0.001, 5.779], [-9.63, 1.366, 5.792], [-3.858, 0.002, 5.779], [-5.782, 1.366, 5.803], [-11.562, 4.099, 7.655], [-7.698, 4.082, 7.712], [-3.867, 4.081, 7.71], [-1.939, 2.731, 7.718], [-9.626, 2.732, 7.724], [-5.782, 2.717, 7.746], [-11.562, 5.564, 9.491], [-7.672, 5.433, 9.625], [-3.896, 5.42, 9.634], [-1.988, 1.368, 9.654], [-9.577, 1.377, 9.668], [-5.781, 1.368, 9.712], [-0.001, 4.015, 11.188], [-1.899, 2.795, 11.574], [-9.67, 2.799, 11.599], [-7.682, 4.126, 11.64], [-3.894, 4.089, 11.639], [-5.771, 2.306, 11.889], [-7.707, 0.622, 13.007], [-3.894, 0.619, 12.992], [-11.557, 5.106, 13.137], [-1.68, 1.214, 13.351], [-9.912, 1.255, 13.416], [-7.285, 3.038, 13.991], [-4.321, 3.044, 14.059], [-5.814, 4.107, 14.795], [-8.822, 3.983, 14.783], [-2.763, 4.023, 14.764], [-0.008, 4.224, 14.81], [-1.481, 1.444, 15.028], [-7.25, 1.278, 15.014], [-10.077, 1.463, 15.097], [-4.318, 1.348, 15.118], [-0.07, 2.584, 16.156], [-10.065, 4.829, 16.052], [-1.5, 4.845, 16.035], [-5.866, 2.364, 16.18], [-4.29, 4.867, 16.122], [-7.306, 4.875, 16.122], [-8.588, 2.437, 16.231], [-2.821, 2.472, 16.238], [-0.01, 0.475, 17.268], [-5.798, 0.484, 17.289], [-8.672, 0.486, 17.311], [-2.892, 0.484, 17.304], [-10.094, 3.377, 17.574], [-4.361, 3.423, 17.682], [-1.445, 3.453, 17.622], [-7.2, 3.441, 17.693], [-4.347, 5.351, 18.765], [-2.866, 2.88, 19.112], [-7.219, 5.351, 18.779], [-5.784, 2.802, 19.122], [-10.141, 5.323, 18.752], [-8.675, 2.877, 19.122], [-1.416, 5.343, 18.749], [-11.562, 2.939, 19.122], [-2.893, 0.652, 20.044], [-1.435, 2.966, 20.686], [-5.782, 0.681, 20.088], [-4.319, 2.954, 20.68], [-8.686, 0.654, 20.051], [-7.243, 2.959, 20.712], [0.011, 0.674, 20.101], [-10.104, 2.957, 20.687], [-5.772, 4.425, 21.206], [-4.221, 1.227, 21.663], [-8.677, 4.426, 21.232], [-7.34, 1.24, 21.683], [-11.536, 4.444, 21.241], [-10.002, 1.235, 21.684], [-2.9, 4.418, 21.216], [-1.534, 1.229, 21.652], [-4.338, 4.604, 22.893], [-2.899, 1.922, 23.081], [-7.248, 4.616, 22.937], [-5.783, 1.86, 23.028], [-10.092, 4.598, 22.939], [-8.682, 1.874, 23.159], [-1.45, 4.621, 22.898], [0.02, 1.863, 23.039], [-7.236, 2.883, 24.311], [-5.79, 0.111, 24.238], [-10.104, 2.903, 24.342], [-8.674, 0.114, 24.322], [-1.412, 2.889, 24.259], [-11.541, 0.124, 24.257], [-4.349, 2.906, 24.289], [-2.897, 0.153, 24.241]]}}, {"contact_face": "(111)", "contact_strains_percent": [0.3, -5.9], "area_angstrom2": 84.0, "formula": "Ga56Mo55N66P54", "electron_barrier_eV": 1.31, "hole_barrier_eV": 0.93, "interface_energy_J_per_m2": 0.37, "rough_electron_barriers_at_the_semiconductors_upper_and_lower_faces_from_the_field_in_its_middle_eV": [1.36, 1.26], "k_mesh": [4, 4, 1], "largest_force_eV_per_angstrom": 0.112, "relaxation_settled": true, "thickest_mixed_layer_angstrom": 0.0, "contact_atoms": 121, "contact_atoms_over_3.6_angstrom_from_the_semiconductors": 79, "structure_from_the_learned_potential": {"lattice_angstrom": [[7.707, 0.0, 0.0], [0.0, 10.9, 0.0], [3.535, 4.108, 41.05]], "species": ["N", "N", "N", "N", "N", "N", "N", "N", "N", "N", "N", "Mo", "Mo", "Mo", "Mo", "Mo", "Mo", "Mo", "Mo", "Mo", "Mo", "Mo", "N", "N", "N", "N", "N", "N", "N", "N", "N", "N", "N", "Ga", "P", "Ga", "Ga", "P", "P", "Ga", "P", "P", "Ga", "Ga", "P", "Ga", "P", "Ga", "Ga", "Ga", "Ga", "Ga", "P", "P", "P", "P", "Ga", "P", "Ga", "P", "Ga", "P", "Ga", "P", "Ga", "P", "Ga", "P", "Ga", "P", "Ga", "P", "Ga", "P", "Ga", "P", "Ga", "P", "Ga", "P", "Ga", "P", "Ga", "P", "Ga", "P", "Ga", "P", "Ga", "P", "Ga", "P", "Ga", "P", "Ga", "P", "Ga", "P", "Ga", "P", "Ga", "P", "Ga", "P", "Ga", "P", "Ga", "P", "Ga", "P", "Ga", "P", "P", "P", "P", "P", "Ga", "Ga", "Ga", "Ga", "Ga", "Ga", "Ga", "Ga", "P", "P", "P", "P", "P", "Ga", "P", "Ga", "P", "P", "Ga", "Ga", "Ga", "P", "P", "Ga", "P", "Ga", "Ga", "Mo", "N", "N", "N", "N", "N", "N", "N", "N", "N", "N", "N", "Mo", "Mo", "Mo", "Mo", "Mo", "Mo", "Mo", "Mo", "Mo", "Mo", "N", "N", "N", "N", "N", "N", "N", "N", "N", "N", "N", "Mo", "Mo", "Mo", "Mo", "Mo", "Mo", "Mo", "Mo", "Mo", "Mo", "Mo", "N", "N", "N", "N", "N", "N", "N", "N", "N", "N", "N", "Mo", "Mo", "Mo", "Mo", "Mo", "Mo", "Mo", "Mo", "Mo", "Mo", "Mo", "N", "N", "N", "N", "N", "N", "N", "N", "N", "N", "N", "Mo", "Mo", "Mo", "Mo", "Mo", "Mo", "Mo", "Mo", "Mo", "Mo", "Mo"], "cartesian_positions_angstrom": [[5.606, 4.708, -15.764], [6.993, 10.644, -15.67], [2.817, 3.676, -15.75], [0.722, 5.681, -15.695], [4.916, 1.728, -15.695], [3.501, 6.596, -15.643], [6.309, 7.672, -15.666], [2.089, 0.769, -15.676], [1.413, 8.573, -15.63], [4.166, 9.65, -15.648], [7.678, 2.732, -15.599], [7.488, 9.08, -14.298], [3.946, 4.931, -14.31], [5.959, 3.128, -14.283], [1.276, 4.09, -14.283], [6.73, 5.865, -14.24], [3.285, 2.174, -14.237], [0.283, 0.886, -14.163], [2.491, 9.914, -14.16], [5.424, 10.832, -14.177], [4.472, 8.005, -14.215], [1.892, 6.887, -14.114], [3.647, 0.389, -13.369], [5.105, 6.327, -13.309], [1.541, 2.289, -13.201], [0.091, 7.244, -13.191], [5.763, 9.151, -13.092], [6.364, 1.408, -13.088], [7.277, 4.31, -13.035], [2.904, 8.292, -12.932], [0.837, 10.27, -12.881], [2.427, 5.231, -12.877], [4.308, 3.344, -12.691], [6.651, 8.042, -11.741], [3.254, 4.323, -11.696], [5.697, 2.341, -11.528], [1.584, 2.682, -11.32], [7.358, 3.998, -11.34], [0.572, 9.673, -11.291], [2.704, 8.716, -11.052], [5.827, 6.967, -9.769], [2.026, 6.883, -9.643], [3.936, 5.556, -9.726], [3.704, 10.551, -9.708], [5.576, 1.138, -9.571], [0.012, 5.596, -9.63], [1.97, 1.325, -9.513], [7.692, 11.007, -9.504], [5.74, 2.691, -7.744], [5.774, 8.214, -7.717], [1.945, 8.123, -7.637], [1.97, 2.792, -7.702], [3.902, 4.148, -7.791], [7.693, 4.087, -7.78], [0.019, 9.521, -7.679], [3.828, 9.512, -7.603], [0.018, 0.014, -5.769], [5.789, 6.811, -5.808], [-0.022, 5.418, -5.791], [5.793, 1.374, -5.788], [3.86, 0.027, -5.746], [1.911, 6.759, -5.75], [3.871, 5.448, -5.789], [1.941, 1.4, -5.788], [1.927, 2.725, -3.854], [0.0, 9.538, -3.854], [1.927, 8.175, -3.854], [0.0, 4.088, -3.854], [5.781, 2.725, -3.854], [3.854, 9.538, -3.854], [5.781, 8.175, -3.854], [3.854, 4.088, -3.854], [3.854, 5.45, -1.927], [1.927, 1.362, -1.927], [3.854, 0.0, -1.927], [1.927, 6.812, -1.927], [0.0, 5.45, -1.927], [5.781, 1.362, -1.927], [0.0, 0.0, -1.927], [5.781, 6.812, -1.927], [5.781, 8.175, 0.0], [3.854, 4.088, 0.0], [5.781, 2.725, 0.0], [3.854, 9.538, 0.0], [1.927, 8.175, 0.0], [0.0, 4.088, 0.0], [1.927, 2.725, 0.0], [0.0, 9.538, 0.0], [0.0, 0.0, 1.927], [5.781, 6.812, 1.927], [0.0, 5.45, 1.927], [5.781, 1.362, 1.927], [3.854, 0.0, 1.927], [1.927, 6.812, 1.927], [3.854, 5.45, 1.927], [1.927, 1.362, 1.927], [1.927, 2.725, 3.854], [0.0, 9.538, 3.854], [1.927, 8.175, 3.854], [0.0, 4.088, 3.854], [5.781, 2.725, 3.854], [3.854, 9.538, 3.854], [5.781, 8.175, 3.854], [3.854, 4.088, 3.854], [3.845, 5.454, 5.781], [1.926, 1.364, 5.789], [3.847, 0.002, 5.756], [1.915, 6.813, 5.802], [0.002, 5.438, 5.79], [5.774, 1.361, 5.777], [0.0, 0.006, 5.771], [5.785, 6.799, 5.763], [3.843, 9.511, 7.644], [-0.003, 9.563, 7.705], [3.842, 4.095, 7.715], [-0.005, 4.052, 7.722], [5.793, 8.172, 7.673], [5.76, 2.72, 7.703], [1.934, 2.723, 7.724], [1.898, 8.172, 7.744], [3.82, 10.88, 9.535], [0.038, 10.952, 9.615], [3.804, 5.497, 9.619], [0.011, 5.398, 9.658], [5.799, 6.742, 9.558], [5.753, 1.343, 9.625], [1.961, 1.415, 9.699], [1.864, 6.814, 9.707], [3.782, 9.298, 11.26], [5.82, 8.233, 11.346], [0.021, 9.535, 11.469], [5.676, 2.82, 11.458], [3.824, 4.227, 11.601], [0.001, 3.986, 11.603], [1.992, 2.731, 11.738], [1.851, 7.96, 11.829], [3.918, 10.609, 13.066], [6.224, 6.922, 13.189], [5.509, 1.39, 13.274], [7.511, 11.015, 13.252], [1.994, 0.988, 13.39], [4.356, 5.337, 13.668], [7.381, 4.712, 13.826], [1.899, 7.239, 14.406], [6.345, 7.689, 14.729], [4.22, 9.834, 14.8], [3.06, 4.01, 14.847], [5.158, 1.79, 14.908], [3.596, 6.804, 14.937], [0.156, 3.067, 14.996], [0.777, 5.822, 15.027], [2.216, 1.071, 15.083], [1.519, 8.84, 15.119], [7.171, 10.785, 15.137], [5.746, 4.836, 15.108], [3.501, 2.454, 16.099], [4.819, 8.301, 15.979], [7.394, 8.997, 16.118], [5.368, 10.845, 16.156], [1.501, 4.179, 16.183], [6.171, 3.115, 16.177], [0.454, 1.481, 16.138], [2.785, 10.102, 16.272], [6.825, 6.367, 16.291], [3.956, 5.038, 16.363], [0.919, 10.337, 17.397], [7.334, 4.535, 17.379], [1.739, 2.367, 17.49], [5.121, 6.366, 17.569], [3.852, 0.689, 17.52], [6.476, 1.346, 17.417], [5.885, 9.396, 17.642], [3.25, 8.38, 17.427], [0.389, 7.617, 17.538], [2.369, 5.605, 17.619], [4.708, 3.498, 17.69], [1.668, 8.791, 18.757], [6.376, 7.563, 18.699], [3.526, 6.939, 18.88], [2.1, 0.598, 18.738], [7.142, 10.902, 18.829], [4.053, 9.817, 18.691], [2.85, 3.807, 18.432], [-0.132, 2.767, 18.58], [5.135, 1.782, 18.954], [0.572, 5.896, 18.668], [5.905, 4.828, 18.931], [1.787, 6.986, 20.124], [6.87, 6.253, 20.322], [3.987, 5.038, 19.951], [2.674, 10.185, 20.317], [7.564, 9.092, 19.898], [4.863, 8.262, 20.111], [3.228, 2.185, 19.904], [0.611, 1.345, 20.12], [5.368, 10.847, 20.037], [1.205, 4.132, 19.833], [6.128, 3.148, 20.262], [0.795, 10.432, 21.326], [6.074, 9.444, 21.419], [3.04, 8.314, 21.232], [1.698, 2.697, 21.349], [6.526, 1.306, 21.335], [3.911, 0.75, 21.312], [2.312, 5.209, 21.295], [7.401, 4.456, 21.339], [4.237, 3.414, 21.359], [0.288, 7.708, 21.461], [4.896, 6.484, 21.215], [1.548, 8.918, 22.702], [6.246, 7.695, 22.686], [3.509, 6.809, 22.77], [2.122, 0.893, 22.669], [7.066, 10.806, 22.843], [4.262, 9.803, 22.662], [2.82, 3.868, 22.854], [7.668, 2.769, 22.709], [4.963, 1.888, 22.773], [0.74, 5.865, 22.695], [5.596, 4.814, 22.648], [0.486, 1.208, 24.111], [5.384, 11.077, 24.112], [2.64, 10.17, 24.034], [1.137, 4.17, 24.103], [6.08, 3.217, 24.088], [3.286, 2.147, 24.086], [1.876, 7.15, 24.044], [6.78, 6.103, 24.024], [4.006, 5.205, 24.105], [7.482, 9.062, 23.983], [4.669, 8.135, 24.037]]}, "structure_relaxed_in_r2scan": {"lattice_angstrom": [[7.707, 0.0, 0.0], [0.0, 10.9, 0.0], [3.687, 4.393, 41.162]], "species": ["N", "N", "N", "N", "N", "N", "N", "N", "N", "N", "N", "Mo", "Mo", "Mo", "Mo", "Mo", "Mo", "Mo", "Mo", "Mo", "Mo", "Mo", "N", "N", "N", "N", "N", "N", "N", "N", "N", "N", "N", "Ga", "P", "Ga", "Ga", "P", "P", "Ga", "P", "P", "Ga", "Ga", "P", "Ga", "P", "Ga", "Ga", "Ga", "Ga", "Ga", "P", "P", "P", "P", "Ga", "P", "Ga", "P", "Ga", "P", "Ga", "P", "Ga", "P", "Ga", "P", "Ga", "P", "Ga", "P", "Ga", "P", "Ga", "P", "Ga", "P", "Ga", "P", "Ga", "P", "Ga", "P", "Ga", "P", "Ga", "P", "Ga", "P", "Ga", "P", "Ga", "P", "Ga", "P", "Ga", "P", "Ga", "P", "Ga", "P", "Ga", "P", "Ga", "P", "Ga", "P", "Ga", "P", "Ga", "P", "P", "P", "P", "P", "Ga", "Ga", "Ga", "Ga", "Ga", "Ga", "Ga", "Ga", "P", "P", "P", "P", "P", "Ga", "P", "Ga", "P", "P", "Ga", "Ga", "Ga", "P", "P", "Ga", "P", "Ga", "Ga", "Mo", "N", "N", "N", "N", "N", "N", "N", "N", "N", "N", "N", "Mo", "Mo", "Mo", "Mo", "Mo", "Mo", "Mo", "Mo", "Mo", "Mo", "N", "N", "N", "N", "N", "N", "N", "N", "N", "N", "N", "Mo", "Mo", "Mo", "Mo", "Mo", "Mo", "Mo", "Mo", "Mo", "Mo", "Mo", "N", "N", "N", "N", "N", "N", "N", "N", "N", "N", "N", "Mo", "Mo", "Mo", "Mo", "Mo", "Mo", "Mo", "Mo", "Mo", "Mo", "Mo", "N", "N", "N", "N", "N", "N", "N", "N", "N", "N", "N", "Mo", "Mo", "Mo", "Mo", "Mo", "Mo", "Mo", "Mo", "Mo", "Mo", "Mo"], "cartesian_positions_angstrom": [[5.599, 4.708, -15.764], [6.903, 10.646, -15.684], [2.787, 3.703, -15.827], [0.602, 5.657, -15.699], [4.885, 1.8, -15.725], [3.405, 6.602, -15.644], [6.279, 7.692, -15.748], [2.026, 0.714, -15.764], [1.365, 8.628, -15.681], [4.154, 9.64, -15.802], [7.639, 2.73, -15.642], [7.408, 9.092, -14.309], [3.89, 4.931, -14.293], [5.964, 3.151, -14.283], [1.236, 4.108, -14.269], [6.758, 5.842, -14.207], [3.237, 2.263, -14.268], [0.22, 0.884, -14.177], [2.53, 9.921, -14.154], [5.391, 10.792, -14.205], [4.447, 8.135, -14.254], [1.756, 6.859, -14.117], [3.553, 0.415, -13.44], [5.038, 6.34, -13.436], [1.513, 2.314, -13.216], [0.016, 7.264, -13.117], [5.723, 9.169, -13.033], [6.309, 1.367, -13.08], [7.253, 4.299, -13.01], [2.866, 8.276, -12.976], [0.802, 10.225, -12.935], [2.381, 5.217, -12.876], [4.273, 3.348, -12.7], [6.648, 8.098, -11.676], [3.21, 4.319, -11.695], [5.667, 2.316, -11.539], [1.564, 2.677, -11.318], [7.317, 3.966, -11.33], [0.576, 9.69, -11.309], [2.691, 8.698, -11.092], [5.81, 6.97, -9.755], [2.01, 6.883, -9.658], [3.922, 5.542, -9.737], [3.709, 10.527, -9.726], [5.556, 1.143, -9.572], [-0.005, 5.59, -9.643], [1.976, 1.322, -9.513], [7.687, 11.032, -9.517], [5.737, 2.698, -7.749], [5.766, 8.214, -7.712], [1.93, 8.122, -7.648], [1.97, 2.791, -7.703], [3.896, 4.152, -7.788], [7.694, 4.088, -7.781], [0.009, 9.525, -7.696], [3.816, 9.506, -7.608], [0.01, 0.007, -5.781], [5.786, 6.814, -5.802], [-0.026, 5.415, -5.799], [5.787, 1.374, -5.791], [3.852, 0.023, -5.758], [1.905, 6.763, -5.751], [3.867, 5.454, -5.796], [1.932, 1.396, -5.788], [1.927, 2.725, -3.854], [0.0, 9.538, -3.854], [1.927, 8.175, -3.854], [0.0, 4.088, -3.854], [5.781, 2.725, -3.854], [3.854, 9.538, -3.854], [5.781, 8.175, -3.854], [3.854, 4.088, -3.854], [3.854, 5.45, -1.927], [1.927, 1.362, -1.927], [3.854, 0.0, -1.927], [1.927, 6.812, -1.927], [0.0, 5.45, -1.927], [5.781, 1.362, -1.927], [0.0, 0.0, -1.927], [5.781, 6.812, -1.927], [5.781, 8.175, 0.0], [3.854, 4.088, 0.0], [5.781, 2.725, 0.0], [3.854, 9.538, 0.0], [1.927, 8.175, 0.0], [0.0, 4.088, 0.0], [1.927, 2.725, 0.0], [0.0, 9.538, 0.0], [0.0, 0.0, 1.927], [5.781, 6.812, 1.927], [0.0, 5.45, 1.927], [5.781, 1.362, 1.927], [3.854, 0.0, 1.927], [1.927, 6.812, 1.927], [3.854, 5.45, 1.927], [1.927, 1.362, 1.927], [1.927, 2.725, 3.854], [0.0, 9.538, 3.854], [1.927, 8.175, 3.854], [0.0, 4.088, 3.854], [5.781, 2.725, 3.854], [3.854, 9.538, 3.854], [5.781, 8.175, 3.854], [3.854, 4.088, 3.854], [3.848, 5.457, 5.785], [1.928, 1.369, 5.789], [3.848, 0.005, 5.759], [1.92, 6.82, 5.806], [0.004, 5.445, 5.792], [5.776, 1.365, 5.779], [0.002, 0.008, 5.779], [5.786, 6.809, 5.769], [3.85, 9.523, 7.652], [0.0, 9.57, 7.718], [3.847, 4.103, 7.718], [0.002, 4.07, 7.721], [5.796, 8.178, 7.688], [5.77, 2.728, 7.71], [1.934, 2.732, 7.726], [1.906, 8.182, 7.759], [3.821, 10.897, 9.544], [0.033, 10.942, 9.648], [3.811, 5.508, 9.622], [0.027, 5.425, 9.656], [5.803, 6.758, 9.57], [5.762, 1.353, 9.635], [1.952, 1.413, 9.688], [1.882, 6.84, 9.723], [3.798, 9.331, 11.283], [5.822, 8.222, 11.376], [0.008, 9.541, 11.535], [5.72, 2.859, 11.446], [3.844, 4.234, 11.594], [0.033, 4.038, 11.6], [2.004, 2.743, 11.704], [1.875, 8.02, 11.843], [3.915, 10.684, 13.06], [6.064, 6.929, 13.273], [5.508, 1.444, 13.275], [7.484, 11.053, 13.318], [1.973, 1.031, 13.372], [4.261, 5.346, 13.691], [7.356, 4.878, 13.764], [1.897, 7.333, 14.521], [6.266, 7.744, 14.78], [4.235, 9.947, 14.794], [3.052, 4.159, 14.83], [5.138, 1.905, 14.9], [3.583, 6.94, 15.072], [0.153, 3.175, 14.976], [0.729, 5.921, 15.045], [2.204, 1.203, 15.061], [1.51, 8.982, 15.117], [7.173, 10.888, 15.242], [5.752, 4.937, 15.199], [3.453, 2.562, 16.087], [4.793, 8.479, 16.031], [7.365, 9.03, 16.138], [5.257, 11.032, 16.217], [1.523, 4.333, 16.207], [6.152, 3.165, 16.142], [0.457, 1.58, 16.102], [2.811, 10.281, 16.264], [6.844, 6.444, 16.326], [3.929, 5.165, 16.407], [0.992, 10.492, 17.452], [7.388, 4.652, 17.443], [1.654, 2.555, 17.483], [5.116, 6.577, 17.579], [3.816, 0.86, 17.619], [6.443, 1.544, 17.486], [5.935, 9.589, 17.624], [3.288, 8.534, 17.473], [0.408, 7.758, 17.576], [2.345, 5.737, 17.7], [4.706, 3.582, 17.683], [1.674, 8.961, 18.772], [6.397, 7.684, 18.736], [3.5, 7.071, 18.93], [2.054, 0.728, 18.852], [7.208, 11.118, 18.822], [4.055, 9.977, 18.704], [2.849, 3.918, 18.424], [-0.144, 2.943, 18.715], [5.154, 2.0, 19.053], [0.54, 6.025, 18.768], [5.894, 5.01, 18.882], [1.748, 7.23, 20.177], [6.838, 6.325, 20.334], [3.948, 5.172, 19.923], [2.714, 10.29, 20.358], [7.553, 9.292, 20.002], [4.84, 8.409, 20.146], [3.21, 2.36, 19.992], [0.592, 1.49, 20.19], [5.399, 11.013, 20.049], [1.18, 4.286, 19.998], [6.172, 3.406, 20.303], [0.819, 10.569, 21.413], [6.09, 9.657, 21.511], [3.09, 8.321, 21.251], [1.762, 2.891, 21.467], [6.546, 1.5, 21.406], [3.978, 0.962, 21.358], [2.355, 5.426, 21.283], [7.552, 4.615, 21.634], [4.298, 3.656, 21.395], [0.225, 7.945, 21.582], [4.918, 6.595, 21.285], [1.598, 9.085, 22.767], [6.117, 7.745, 22.613], [3.627, 7.11, 22.926], [2.164, 1.069, 22.738], [7.089, 10.992, 22.916], [4.362, 10.084, 22.854], [2.9, 4.115, 22.904], [7.598, 2.774, 22.662], [4.955, 2.043, 22.859], [0.795, 6.138, 22.778], [5.607, 4.982, 22.736], [0.585, 1.456, 24.169], [5.462, 11.35, 24.243], [2.722, 10.424, 24.118], [1.278, 4.611, 24.175], [6.158, 3.402, 24.114], [3.377, 2.449, 24.182], [2.009, 7.469, 24.153], [6.867, 6.418, 24.115], [4.085, 5.442, 24.19], [7.702, 9.424, 24.114], [4.762, 8.414, 24.147]]}}, {"contact_face": "(111)", "contact_strains_percent": [2.9, 0.8], "area_angstrom2": 84.0, "formula": "Ga53Mo50N61P50", "electron_barrier_eV": 0.93, "hole_barrier_eV": 1.3, "interface_energy_J_per_m2": 0.47, "rough_electron_barriers_at_the_semiconductors_upper_and_lower_faces_from_the_field_in_its_middle_eV": [0.83, 1.04], "k_mesh": [6, 2, 1], "largest_force_eV_per_angstrom": 0.116, "relaxation_settled": true, "thickest_mixed_layer_angstrom": 0.8, "contact_atoms": 111, "contact_atoms_over_3.6_angstrom_from_the_semiconductors": 70, "structure_from_the_learned_potential": {"lattice_angstrom": [[0.0, 5.45, 0.0], [-15.415, 0.0, 0.0], [6.982, -2.496, 38.341]], "species": ["N", "N", "N", "N", "N", "N", "N", "N", "N", "N", "Mo", "Mo", "Mo", "Mo", "Mo", "Mo", "Mo", "Mo", "Mo", "Mo", "N", "N", "N", "N", "N", "N", "N", "N", "N", "N", "Ga", "Ga", "Ga", "Ga", "P", "Ga", "P", "P", "P", "P", "Ga", "Ga", "Ga", "P", "P", "Ga", "Ga", "Ga", "Ga", "Ga", "P", "P", "P", "P", "Ga", "P", "Ga", "P", "Ga", "P", "Ga", "P", "Ga", "P", "Ga", "P", "Ga", "P", "Ga", "P", "Ga", "P", "Ga", "P", "Ga", "P", "Ga", "P", "Ga", "P", "Ga", "P", "Ga", "P", "Ga", "P", "Ga", "P", "Ga", "P", "Ga", "P", "Ga", "P", "Ga", "P", "Ga", "P", "Ga", "P", "Ga", "P", "Ga", "P", "Ga", "P", "Ga", "P", "Ga", "P", "P", "P", "P", "P", "Ga", "Ga", "Ga", "Ga", "P", "P", "Ga", "Ga", "Ga", "Ga", "P", "P", "N", "Ga", "Ga", "P", "P", "P", "Ga", "Ga", "Mo", "N", "N", "N", "N", "N", "N", "N", "N", "N", "N", "Mo", "Mo", "Mo", "Mo", "Mo", "Mo", "Mo", "Mo", "Mo", "N", "N", "N", "N", "N", "N", "N", "N", "N", "N", "Mo", "Mo", "Mo", "Mo", "Mo", "Mo", "Mo", "Mo", "Mo", "Mo", "N", "N", "N", "N", "N", "N", "N", "N", "N", "N", "Mo", "Mo", "Mo", "Mo", "Mo", "Mo", "Mo", "Mo", "Mo", "Mo", "N", "N", "N", "N", "N", "N", "N", "N", "N", "N", "Mo", "Mo", "Mo", "Mo", "Mo", "Mo", "Mo", "Mo", "Mo", "Mo"], "cartesian_positions_angstrom": [[-4.682, 5.48, -15.586], [-10.784, 5.591, -15.638], [-6.014, 2.593, -15.58], [-9.365, 2.614, -15.64], [-3.078, 2.511, -15.559], [-12.374, 2.59, -15.591], [0.01, 2.74, -15.207], [-14.031, 5.494, -15.602], [-1.42, 5.48, -15.514], [-7.709, 4.835, -15.11], [-9.1, 0.881, -14.45], [-6.32, 0.857, -14.421], [-4.462, 3.614, -14.377], [-10.914, 3.658, -14.424], [-13.668, 3.769, -14.268], [-1.737, 3.679, -14.296], [-12.328, 0.672, -14.252], [-3.113, 0.6, -14.232], [-7.7, 3.014, -14.201], [0.193, 0.844, -14.065], [-4.659, 1.702, -13.353], [-10.75, 1.755, -13.406], [-13.755, 1.851, -13.145], [-1.579, 1.741, -13.219], [-6.246, 3.956, -13.022], [-9.158, 3.968, -13.044], [0.033, 4.552, -13.041], [-7.716, 1.257, -12.961], [-12.188, 4.528, -12.949], [-3.178, 4.466, -12.923], [-7.71, 4.944, -12.052], [-5.409, 2.626, -11.819], [-9.996, 2.633, -11.85], [-13.62, 2.542, -11.335], [-15.426, 3.996, -11.414], [-1.743, 2.426, -11.43], [-3.52, 3.956, -11.321], [-11.836, 4.024, -11.345], [-5.786, 1.405, -9.765], [-9.606, 1.429, -9.775], [-7.702, 5.449, -9.718], [-11.536, 5.526, -9.581], [-3.848, 5.498, -9.589], [-13.526, 1.269, -9.449], [-1.872, 1.266, -9.462], [0.003, 5.36, -9.504], [-5.787, 2.725, -7.784], [-9.614, 2.733, -7.784], [-13.461, 2.734, -7.621], [-1.941, 2.732, -7.633], [-7.7, 4.116, -7.776], [-3.872, 4.088, -7.699], [-11.53, 4.094, -7.705], [0.007, 4.024, -7.608], [-11.527, 0.003, -5.766], [-13.466, 1.343, -5.744], [-7.703, -0.007, -5.796], [-9.616, 1.378, -5.826], [-3.879, 0.003, -5.766], [-5.792, 1.377, -5.823], [0.003, 0.017, -5.745], [-1.942, 1.345, -5.75], [-9.634, 2.725, -3.854], [-11.561, 4.088, -3.854], [-5.781, 2.725, -3.854], [-7.708, 4.088, -3.854], [-1.927, 2.725, -3.854], [-3.854, 4.088, -3.854], [-13.488, 2.725, -3.854], [0.0, 4.088, -3.854], [-7.708, 0.0, -1.927], [-9.634, 1.362, -1.927], [-3.854, 0.0, -1.927], [-5.781, 1.362, -1.927], [0.0, 0.0, -1.927], [-1.927, 1.362, -1.927], [-11.561, 0.0, -1.927], [-13.488, 1.362, -1.927], [-5.781, 2.725, 0.0], [-7.708, 4.088, 0.0], [-1.927, 2.725, 0.0], [-3.854, 4.088, 0.0], [-13.488, 2.725, 0.0], [0.0, 4.088, 0.0], [-9.634, 2.725, 0.0], [-11.561, 4.088, 0.0], [-3.854, 0.0, 1.927], [-5.781, 1.362, 1.927], [0.0, 0.0, 1.927], [-1.927, 1.362, 1.927], [-11.561, 0.0, 1.927], [-13.488, 1.362, 1.927], [-7.708, 0.0, 1.927], [-9.634, 1.362, 1.927], [-1.927, 2.725, 3.854], [-3.854, 4.088, 3.854], [-13.488, 2.725, 3.854], [0.0, 4.088, 3.854], [-9.634, 2.725, 3.854], [-11.561, 4.088, 3.854], [-5.781, 2.725, 3.854], [-7.708, 4.088, 3.854], [-0.035, -0.011, 5.79], [-1.94, 1.378, 5.821], [-11.569, 0.006, 5.763], [-13.517, 1.335, 5.744], [-7.677, -0.006, 5.783], [-9.618, 1.33, 5.733], [-3.856, 0.006, 5.761], [-5.771, 1.379, 5.819], [-11.572, 3.999, 7.636], [-3.857, 4.115, 7.696], [-7.695, 4.086, 7.745], [-0.027, 4.088, 7.76], [-9.616, 2.716, 7.605], [-13.522, 2.71, 7.627], [-1.937, 2.736, 7.771], [-5.781, 2.741, 7.765], [-9.681, 1.208, 9.393], [-13.458, 1.22, 9.439], [-11.572, 5.323, 9.551], [-3.87, 5.555, 9.543], [-7.706, 5.469, 9.678], [-0.019, 5.473, 9.696], [-1.937, 1.438, 9.772], [-5.798, 1.443, 9.762], [-3.895, 4.382, 11.011], [-9.818, 2.418, 11.284], [-13.304, 2.43, 11.342], [-11.556, 3.927, 11.471], [-8.099, 3.958, 11.509], [-15.036, 3.962, 11.534], [-1.534, 2.677, 11.788], [-6.207, 2.651, 11.798], [-3.889, 4.741, 12.724], [-9.991, 1.541, 13.003], [-13.102, 1.605, 13.084], [-11.54, 4.26, 13.154], [-3.895, 1.178, 13.08], [-0.846, 1.465, 13.179], [-6.92, 1.449, 13.186], [-8.453, 4.236, 13.169], [-14.701, 4.244, 13.196], [-5.498, 3.876, 13.281], [-2.274, 3.883, 13.264], [-10.008, 5.35, 14.156], [-13.08, 5.377, 14.154], [-11.476, 2.229, 14.324], [-7.011, 5.278, 14.26], [-0.736, 5.312, 14.261], [-8.556, 2.213, 14.348], [-14.66, 2.232, 14.361], [-2.561, 2.039, 14.375], [-5.269, 2.034, 14.433], [-8.504, 5.295, 15.712], [-14.621, 5.347, 15.642], [-6.891, 3.008, 15.498], [-0.947, 2.991, 15.499], [-13.061, 3.045, 15.61], [-9.99, 3.043, 15.706], [-2.235, 5.701, 15.634], [-5.478, 5.634, 15.634], [-11.533, 5.349, 15.666], [-3.866, 3.017, 15.736], [-0.497, 1.274, 16.574], [-14.782, 3.651, 16.761], [-3.849, 1.12, 16.444], [-2.246, 3.858, 16.936], [-7.137, 1.213, 16.515], [-5.512, 3.83, 16.902], [-10.003, 1.126, 16.437], [-8.329, 3.673, 16.946], [-13.049, 1.169, 16.385], [-11.53, 3.744, 16.941], [-14.446, 1.883, 18.059], [-13.233, 4.693, 17.882], [-2.469, 1.971, 18.008], [-0.715, 4.875, 18.062], [-5.362, 1.887, 17.947], [-3.879, 4.894, 17.789], [-8.498, 1.796, 18.089], [-6.951, 4.883, 18.122], [-11.546, 1.731, 17.944], [-9.942, 4.779, 18.066], [-2.44, 0.18, 19.226], [-0.738, 2.878, 18.831], [-5.179, 0.156, 19.277], [-3.969, 3.161, 19.089], [-8.47, 0.175, 19.463], [-6.843, 2.931, 18.983], [-11.735, 0.027, 19.231], [-10.1, 2.884, 19.005], [-14.457, 0.165, 19.302], [-12.81, 3.027, 19.123], [-0.78, 1.106, 20.363], [-14.682, 3.69, 20.293], [-3.812, 1.352, 20.452], [-2.178, 3.745, 20.319], [-6.769, 1.197, 20.378], [-5.566, 3.828, 20.482], [-10.181, 1.118, 20.397], [-8.476, 3.61, 20.38], [-13.086, 1.248, 20.506], [-11.352, 3.74, 20.552], [-3.82, 4.783, 21.305], [-2.1, 2.218, 21.697], [-7.144, 4.829, 21.579], [-5.382, 2.051, 21.879], [-9.744, 4.81, 21.618], [-8.472, 1.721, 21.592], [-13.076, 4.723, 21.333], [-11.494, 2.0, 21.912], [-0.688, 4.693, 21.678], [-14.805, 2.209, 21.674]]}, "structure_relaxed_in_r2scan": {"lattice_angstrom": [[0.0, 5.45, 0.0], [-15.415, 0.0, 0.0], [7.056, -2.469, 38.376]], "species": ["N", "N", "N", "N", "N", "N", "N", "N", "N", "N", "Mo", "Mo", "Mo", "Mo", "Mo", "Mo", "Mo", "Mo", "Mo", "Mo", "N", "N", "N", "N", "N", "N", "N", "N", "N", "N", "Ga", "Ga", "Ga", "Ga", "P", "Ga", "P", "P", "P", "P", "Ga", "Ga", "Ga", "P", "P", "Ga", "Ga", "Ga", "Ga", "Ga", "P", "P", "P", "P", "Ga", "P", "Ga", "P", "Ga", "P", "Ga", "P", "Ga", "P", "Ga", "P", "Ga", "P", "Ga", "P", "Ga", "P", "Ga", "P", "Ga", "P", "Ga", "P", "Ga", "P", "Ga", "P", "Ga", "P", "Ga", "P", "Ga", "P", "Ga", "P", "Ga", "P", "Ga", "P", "Ga", "P", "Ga", "P", "Ga", "P", "Ga", "P", "Ga", "P", "Ga", "P", "Ga", "P", "Ga", "P", "P", "P", "P", "P", "Ga", "Ga", "Ga", "Ga", "P", "P", "Ga", "Ga", "Ga", "Ga", "P", "P", "N", "Ga", "Ga", "P", "P", "P", "Ga", "Ga", "Mo", "N", "N", "N", "N", "N", "N", "N", "N", "N", "N", "Mo", "Mo", "Mo", "Mo", "Mo", "Mo", "Mo", "Mo", "Mo", "N", "N", "N", "N", "N", "N", "N", "N", "N", "N", "Mo", "Mo", "Mo", "Mo", "Mo", "Mo", "Mo", "Mo", "Mo", "Mo", "N", "N", "N", "N", "N", "N", "N", "N", "N", "N", "Mo", "Mo", "Mo", "Mo", "Mo", "Mo", "Mo", "Mo", "Mo", "Mo", "N", "N", "N", "N", "N", "N", "N", "N", "N", "N", "Mo", "Mo", "Mo", "Mo", "Mo", "Mo", "Mo", "Mo", "Mo", "Mo"], "cartesian_positions_angstrom": [[-4.74, 5.421, -15.669], [-10.838, 5.51, -15.632], [-6.018, 2.589, -15.588], [-9.308, 2.538, -15.707], [-3.097, 2.535, -15.611], [-12.404, 2.546, -15.602], [-0.003, 2.728, -15.28], [-14.059, 5.45, -15.545], [-1.445, 5.464, -15.55], [-7.732, 4.815, -15.066], [-9.168, 0.879, -14.413], [-6.302, 0.847, -14.433], [-4.453, 3.63, -14.407], [-10.88, 3.579, -14.473], [-13.629, 3.73, -14.294], [-1.784, 3.71, -14.302], [-12.372, 0.626, -14.255], [-3.162, 0.598, -14.277], [-7.714, 2.961, -14.224], [0.011, 0.915, -14.048], [-4.713, 1.668, -13.362], [-10.741, 1.68, -13.368], [-13.803, 1.762, -13.166], [-1.614, 1.751, -13.204], [-6.258, 3.918, -13.022], [-9.171, 3.908, -13.035], [0.006, 4.563, -13.101], [-7.725, 1.218, -12.999], [-12.139, 4.47, -13.004], [-3.224, 4.473, -12.953], [-7.706, 4.894, -12.066], [-5.398, 2.622, -11.804], [-10.023, 2.623, -11.803], [-13.643, 2.52, -11.374], [-15.428, 3.999, -11.479], [-1.771, 2.471, -11.403], [-3.546, 3.966, -11.344], [-11.853, 3.996, -11.372], [-5.792, 1.418, -9.746], [-9.62, 1.429, -9.751], [-7.709, 5.446, -9.734], [-11.546, 5.511, -9.603], [-3.863, 5.493, -9.593], [-13.535, 1.267, -9.468], [-1.878, 1.26, -9.466], [-0.001, 5.35, -9.539], [-5.796, 2.731, -7.776], [-9.62, 2.739, -7.776], [-13.469, 2.727, -7.638], [-1.945, 2.727, -7.643], [-7.708, 4.124, -7.771], [-3.873, 4.087, -7.7], [-11.544, 4.093, -7.711], [0.002, 4.024, -7.631], [-11.532, 0.001, -5.779], [-13.471, 1.345, -5.748], [-7.707, -0.004, -5.807], [-9.622, 1.382, -5.817], [-3.882, 0.0, -5.777], [-5.794, 1.38, -5.814], [-0.001, 0.012, -5.764], [-1.943, 1.346, -5.75], [-9.634, 2.725, -3.854], [-11.561, 4.088, -3.854], [-5.781, 2.725, -3.854], [-7.708, 4.088, -3.854], [-1.927, 2.725, -3.854], [-3.854, 4.088, -3.854], [-13.488, 2.725, -3.854], [0.0, 4.088, -3.854], [-7.708, 0.0, -1.927], [-9.634, 1.362, -1.927], [-3.854, 0.0, -1.927], [-5.781, 1.362, -1.927], [0.0, 0.0, -1.927], [-1.927, 1.362, -1.927], [-11.561, 0.0, -1.927], [-13.488, 1.362, -1.927], [-5.781, 2.725, 0.0], [-7.708, 4.088, 0.0], [-1.927, 2.725, 0.0], [-3.854, 4.088, 0.0], [-13.488, 2.725, 0.0], [0.0, 4.088, 0.0], [-9.634, 2.725, 0.0], [-11.561, 4.088, 0.0], [-3.854, 0.0, 1.927], [-5.781, 1.362, 1.927], [0.0, 0.0, 1.927], [-1.927, 1.362, 1.927], [-11.561, 0.0, 1.927], [-13.488, 1.362, 1.927], [-7.708, 0.0, 1.927], [-9.634, 1.362, 1.927], [-1.927, 2.725, 3.854], [-3.854, 4.088, 3.854], [-13.488, 2.725, 3.854], [0.0, 4.088, 3.854], [-9.634, 2.725, 3.854], [-11.561, 4.088, 3.854], [-5.781, 2.725, 3.854], [-7.708, 4.088, 3.854], [-0.02, -0.005, 5.795], [-1.93, 1.385, 5.815], [-11.562, -0.002, 5.778], [-13.502, 1.341, 5.75], [-7.685, -0.005, 5.794], [-9.619, 1.339, 5.744], [-3.853, 0.015, 5.76], [-5.776, 1.385, 5.815], [-11.559, 4.006, 7.655], [-3.852, 4.127, 7.682], [-7.707, 4.099, 7.753], [0.0, 4.103, 7.758], [-9.613, 2.706, 7.638], [-13.506, 2.708, 7.648], [-1.918, 2.761, 7.757], [-5.788, 2.763, 7.755], [-9.672, 1.211, 9.439], [-13.44, 1.222, 9.457], [-11.559, 5.312, 9.586], [-3.856, 5.61, 9.506], [-7.696, 5.457, 9.715], [-0.004, 5.473, 9.713], [-1.911, 1.468, 9.746], [-5.798, 1.462, 9.739], [-3.881, 4.521, 11.012], [-9.805, 2.432, 11.338], [-13.302, 2.432, 11.369], [-11.553, 3.906, 11.507], [-8.063, 3.925, 11.535], [-15.037, 3.944, 11.531], [-1.532, 2.692, 11.771], [-6.17, 2.642, 11.787], [-3.872, 4.782, 12.725], [-9.934, 1.59, 13.075], [-13.123, 1.645, 13.128], [-11.541, 4.335, 13.17], [-3.882, 1.216, 13.092], [-0.845, 1.494, 13.169], [-6.89, 1.439, 13.176], [-8.396, 4.251, 13.199], [-14.706, 4.28, 13.192], [-5.473, 3.842, 13.224], [-2.258, 3.887, 13.214], [-9.967, 5.38, 14.151], [-13.101, 5.414, 14.144], [-11.506, 2.291, 14.398], [-6.915, 5.289, 14.215], [-0.718, 5.357, 14.219], [-8.455, 2.221, 14.399], [-14.707, 2.276, 14.419], [-2.576, 2.075, 14.397], [-5.218, 2.061, 14.476], [-8.4, 5.338, 15.729], [-14.705, 5.38, 15.698], [-6.87, 2.997, 15.607], [-0.99, 3.012, 15.552], [-13.11, 3.007, 15.68], [-9.894, 3.004, 15.694], [-2.185, 5.674, 15.51], [-5.342, 5.523, 15.536], [-11.523, 5.334, 15.634], [-3.854, 3.013, 15.798], [-0.606, 1.293, 16.653], [-14.817, 3.633, 16.768], [-3.775, 1.07, 16.397], [-2.282, 3.845, 17.015], [-6.874, 1.132, 16.412], [-5.439, 3.804, 16.979], [-9.969, 1.07, 16.342], [-8.317, 3.744, 17.034], [-13.055, 1.086, 16.332], [-11.489, 3.676, 16.834], [-14.442, 1.884, 18.028], [-13.19, 4.709, 17.915], [-2.434, 1.963, 18.026], [-0.73, 4.864, 18.082], [-5.346, 1.89, 17.962], [-3.84, 5.013, 17.779], [-8.413, 1.82, 18.035], [-6.868, 4.893, 18.166], [-11.502, 1.734, 17.938], [-9.975, 4.798, 18.08], [-2.413, 0.141, 19.341], [-0.717, 2.878, 18.843], [-5.124, 0.102, 19.335], [-3.911, 3.067, 19.15], [-8.428, 0.189, 19.479], [-6.824, 2.947, 18.969], [-11.746, 0.023, 19.258], [-10.045, 2.905, 18.937], [-14.484, 0.18, 19.383], [-12.734, 3.008, 19.051], [-0.82, 1.216, 20.326], [-14.544, 3.663, 20.291], [-3.808, 1.294, 20.484], [-2.219, 3.72, 20.369], [-6.75, 1.189, 20.408], [-5.492, 3.791, 20.502], [-10.114, 1.132, 20.4], [-8.44, 3.655, 20.397], [-13.02, 1.24, 20.486], [-11.347, 3.738, 20.504], [-3.783, 4.749, 21.348], [-2.093, 2.164, 21.852], [-7.115, 4.83, 21.576], [-5.369, 2.016, 21.957], [-9.692, 4.852, 21.61], [-8.438, 1.728, 21.598], [-13.058, 4.743, 21.333], [-11.44, 2.023, 21.957], [-0.492, 4.857, 21.532], [-14.795, 2.086, 21.754]]}}, {"contact_face": "(100)", "contact_strains_percent": [2.9, -3.0], "area_angstrom2": 84.0, "formula": "Ga52Mo60N63P52", "electron_barrier_eV": 1.43, "hole_barrier_eV": 0.81, "interface_energy_J_per_m2": 0.84, "k_mesh": [4, 2, 1], "largest_force_eV_per_angstrom": 0.125, "relaxation_settled": false, "thickest_mixed_layer_angstrom": 0.0, "contact_atoms": 123, "contact_atoms_over_3.6_angstrom_from_the_semiconductors": 91, "structure_from_the_learned_potential": {"lattice_angstrom": [[3.854, 5.45, 0.0], [-11.561, 5.45, 0.0], [2.197, -1.223, 40.829]], "species": ["N", "N", "N", "N", "N", "N", "N", "N", "N", "Mo", "Mo", "Mo", "Mo", "Mo", "Mo", "Mo", "Mo", "Mo", "Mo", "Mo", "N", "Mo", "N", "Mo", "N", "Mo", "Mo", "N", "N", "N", "N", "N", "Mo", "N", "Ga", "Ga", "Ga", "P", "P", "P", "P", "Ga", "P", "P", "P", "Ga", "Ga", "P", "Ga", "Ga", "Ga", "Ga", "Ga", "Ga", "P", "P", "P", "P", "Ga", "P", "Ga", "P", "Ga", "P", "Ga", "P", "Ga", "P", "Ga", "P", "Ga", "P", "Ga", "P", "Ga", "P", "Ga", "P", "Ga", "P", "Ga", "P", "Ga", "P", "Ga", "P", "Ga", "P", "Ga", "P", "Ga", "P", "Ga", "P", "Ga", "P", "Ga", "P", "Ga", "P", "Ga", "P", "Ga", "P", "Ga", "P", "Ga", "P", "Ga", "P", "Ga", "P", "Ga", "P", "P", "P", "P", "P", "Ga", "Ga", "Ga", "Ga", "Ga", "Ga", "Ga", "Ga", "P", "P", "P", "P", "P", "P", "Ga", "Ga", "P", "P", "Ga", "Ga", "N", "N", "Mo", "Mo", "N", "N", "Mo", "N", "N", "Mo", "Mo", "N", "Mo", "Mo", "Mo", "N", "N", "Mo", "Mo", "Mo", "Mo", "Mo", "Mo", "Mo", "N", "Mo", "Mo", "N", "N", "N", "N", "N", "N", "N", "N", "N", "N", "N", "N", "N", "N", "N", "N", "N", "Mo", "Mo", "Mo", "Mo", "Mo", "Mo", "Mo", "Mo", "Mo", "N", "N", "N", "N", "N", "N", "N", "N", "N", "Mo", "Mo", "Mo", "Mo", "Mo", "Mo", "Mo", "Mo", "Mo", "N", "N", "N", "N", "N", "N", "N", "N", "N", "Mo", "Mo", "Mo", "Mo", "Mo", "Mo", "Mo", "Mo", "Mo"], "cartesian_positions_angstrom": [[1.076, 2.381, -16.078], [-6.581, 9.718, -16.246], [-1.761, 2.951, -16.084], [-4.555, 3.247, -16.177], [-7.416, 3.948, -16.336], [-6.967, 6.919, -16.097], [-1.24, 6.018, -15.999], [-4.051, 6.549, -15.914], [2.026, 5.038, -16.066], [0.063, 4.105, -16.111], [-8.465, 8.535, -16.142], [0.038, 0.616, -16.045], [-8.762, 5.628, -15.896], [-2.961, 4.664, -16.074], [-5.632, 5.077, -15.902], [-2.441, 7.797, -15.497], [0.716, 6.671, -15.921], [-5.161, 8.251, -15.602], [-7.081, 6.706, -14.057], [-1.502, 2.333, -14.111], [0.301, 3.667, -14.134], [-9.913, 7.388, -14.111], [-8.219, 8.559, -14.11], [-7.488, 4.049, -13.756], [-2.502, 4.463, -14.002], [-4.361, 3.74, -13.93], [-6.792, 10.051, -13.953], [-5.71, 5.218, -13.794], [-8.845, 5.684, -13.657], [0.529, 6.988, -13.855], [-0.25, 0.845, -13.942], [-5.53, 8.236, -13.655], [-0.651, 5.295, -13.87], [-2.26, 7.887, -13.535], [-5.745, 8.275, -11.513], [-1.971, 7.996, -11.491], [1.887, 2.96, -11.617], [-7.602, 9.662, -11.582], [-0.042, 4.388, -11.547], [-3.929, 3.876, -11.48], [-7.62, 3.994, -11.319], [-1.832, 2.842, -11.421], [-5.773, 6.778, -9.67], [-9.614, 6.954, -9.69], [-1.987, 6.661, -9.58], [-3.929, 5.343, -9.645], [-7.74, 5.548, -9.592], [-1.857, 1.377, -9.594], [-7.614, 10.978, -9.649], [0.042, 5.51, -9.548], [-5.769, 8.181, -7.736], [-1.978, 8.152, -7.728], [-9.598, 8.214, -7.706], [-1.895, 2.736, -7.686], [-7.722, 4.118, -7.702], [-7.668, 9.57, -7.731], [-3.879, 4.027, -7.695], [0.028, 4.102, -7.667], [-7.704, 5.458, -5.768], [-5.777, 6.816, -5.797], [-3.867, 5.432, -5.791], [-1.946, 6.803, -5.784], [0.021, 0.005, -5.785], [-9.619, 6.828, -5.786], [0.004, 5.468, -5.764], [-1.913, 1.363, -5.769], [-5.781, 8.175, -3.854], [-7.708, 4.088, -3.854], [-5.781, 2.725, -3.854], [-3.854, 4.088, -3.854], [1.927, 2.725, -3.854], [-7.708, 9.538, -3.854], [-1.927, 2.725, -3.854], [0.0, 4.088, -3.854], [-7.708, 5.45, -1.927], [-5.781, 6.812, -1.927], [-3.854, 5.45, -1.927], [-1.927, 6.812, -1.927], [0.0, 0.0, -1.927], [-9.634, 6.812, -1.927], [0.0, 5.45, -1.927], [-1.927, 1.362, -1.927], [-5.781, 8.175, 0.0], [-7.708, 4.088, 0.0], [-1.927, 8.175, 0.0], [-3.854, 4.088, 0.0], [1.927, 2.725, 0.0], [-7.708, 9.538, 0.0], [-1.927, 2.725, 0.0], [0.0, 4.088, 0.0], [-7.708, 5.45, 1.927], [-5.781, 6.812, 1.927], [-3.854, 5.45, 1.927], [-1.927, 6.812, 1.927], [0.0, 0.0, 1.927], [-9.634, 6.812, 1.927], [0.0, 5.45, 1.927], [-1.927, 1.362, 1.927], [-5.781, 8.175, 3.854], [-7.708, 4.088, 3.854], [-5.781, 2.725, 3.854], [-3.854, 4.088, 3.854], [1.927, 2.725, 3.854], [-7.708, 9.538, 3.854], [-1.927, 2.725, 3.854], [0.0, 4.088, 3.854], [-7.723, 5.445, 5.772], [-5.797, 6.803, 5.781], [-3.856, 5.456, 5.773], [-1.921, 6.805, 5.771], [-0.006, 0.004, 5.769], [-9.642, 6.817, 5.793], [0.008, 5.443, 5.797], [-1.926, 1.368, 5.785], [-3.846, 4.094, 7.685], [-7.722, 4.028, 7.664], [-7.728, 9.54, 7.689], [-0.002, 4.112, 7.754], [-1.921, 2.739, 7.713], [-1.898, 8.158, 7.698], [-5.821, 8.155, 7.714], [-9.657, 8.188, 7.724], [-3.819, 5.468, 9.601], [-7.778, 5.412, 9.536], [-7.763, 10.968, 9.566], [0.044, 5.465, 9.729], [-5.808, 6.712, 9.607], [-1.902, 6.817, 9.627], [-1.942, 1.431, 9.66], [-9.661, 6.781, 9.64], [-7.717, 9.48, 11.362], [-3.843, 4.238, 11.547], [-1.879, 8.309, 11.43], [-5.875, 8.113, 11.464], [-7.778, 4.101, 11.495], [0.049, 4.107, 11.659], [-9.628, 8.19, 11.535], [-1.949, 2.726, 11.679], [-6.264, 7.41, 13.421], [-9.213, 7.505, 13.441], [-4.392, 5.053, 13.833], [-7.887, 5.699, 13.627], [-3.239, 6.661, 13.692], [-9.688, 4.761, 13.784], [-7.599, 9.201, 13.812], [-0.328, 6.189, 14.009], [2.572, 5.336, 13.967], [-4.275, 8.465, 13.902], [0.645, 4.55, 14.118], [-6.34, 4.285, 13.911], [-1.539, 7.717, 14.087], [-2.212, 1.79, 14.21], [0.532, 1.026, 14.1], [-0.56, 2.936, 14.196], [-3.478, 3.456, 14.218], [-6.443, 7.366, 15.453], [-9.042, 7.664, 15.501], [-9.621, 4.995, 15.832], [-3.314, 6.68, 15.839], [-6.957, 4.521, 15.804], [2.483, 5.558, 16.069], [-0.271, 6.164, 16.194], [1.373, 3.828, 16.009], [-0.663, 3.397, 16.238], [-3.757, 3.904, 16.246], [0.628, 1.185, 16.204], [-1.988, 4.979, 16.157], [-5.143, 5.653, 15.96], [-7.473, 9.044, 16.162], [-4.635, 8.469, 16.022], [-1.663, 8.069, 16.115], [-2.376, 2.029, 16.367], [-7.952, 6.237, 16.428], [-3.162, 6.728, 18.135], [-3.608, 3.986, 18.386], [-0.378, 6.569, 18.302], [-6.126, 7.372, 18.235], [-6.845, 4.603, 18.176], [-9.324, 8.161, 18.316], [-9.646, 4.901, 18.136], [-0.67, 3.068, 18.356], [2.87, 5.436, 18.294], [-8.02, 6.324, 18.451], [-4.263, 8.452, 18.346], [-4.954, 5.478, 18.023], [-10.776, 6.697, 18.42], [-7.428, 9.002, 18.38], [-2.245, 1.574, 18.523], [1.005, 4.403, 18.106], [-1.557, 8.275, 18.2], [-1.658, 4.936, 18.231], [-5.239, 5.713, 20.32], [-1.482, 7.866, 20.273], [-1.975, 5.112, 20.439], [-7.974, 6.043, 20.73], [-4.762, 8.704, 20.352], [0.617, 1.237, 20.815], [-7.63, 9.282, 20.579], [-2.67, 2.328, 20.451], [0.973, 4.17, 20.341], [-5.911, 10.471, 20.264], [-6.491, 7.431, 20.283], [-6.641, 4.103, 20.282], [2.646, 5.498, 20.615], [-9.189, 7.775, 20.35], [-0.039, 6.048, 20.435], [-0.654, 2.729, 20.428], [-3.338, 6.75, 20.397], [-3.816, 3.995, 20.507], [-6.581, 4.455, 22.734], [-3.045, 6.77, 22.54], [-3.525, 3.873, 22.666], [-9.58, 4.791, 22.585], [-6.066, 7.332, 22.49], [2.911, 5.616, 22.722], [-9.411, 8.276, 22.511], [-0.302, 6.451, 22.481], [-0.685, 3.238, 22.567], [-7.455, 8.828, 22.773], [-7.795, 6.06, 22.851], [-4.187, 8.461, 22.331], [0.981, 4.584, 22.536], [-10.528, 6.589, 22.883], [-1.726, 4.991, 22.842], [-2.234, 1.745, 22.437], [-4.734, 5.564, 22.351], [-1.458, 8.244, 22.372]]}, "structure_relaxed_in_r2scan": {"lattice_angstrom": [[3.854, 5.45, 0.0], [-11.561, 5.45, 0.0], [2.07, -1.275, 40.928]], "species": ["N", "N", "N", "N", "N", "N", "N", "N", "N", "Mo", "Mo", "Mo", "Mo", "Mo", "Mo", "Mo", "Mo", "Mo", "Mo", "Mo", "N", "Mo", "N", "Mo", "N", "Mo", "Mo", "N", "N", "N", "N", "N", "Mo", "N", "Ga", "Ga", "Ga", "P", "P", "P", "P", "Ga", "P", "P", "P", "Ga", "Ga", "P", "Ga", "Ga", "Ga", "Ga", "Ga", "Ga", "P", "P", "P", "P", "Ga", "P", "Ga", "P", "Ga", "P", "Ga", "P", "Ga", "P", "Ga", "P", "Ga", "P", "Ga", "P", "Ga", "P", "Ga", "P", "Ga", "P", "Ga", "P", "Ga", "P", "Ga", "P", "Ga", "P", "Ga", "P", "Ga", "P", "Ga", "P", "Ga", "P", "Ga", "P", "Ga", "P", "Ga", "P", "Ga", "P", "Ga", "P", "Ga", "P", "Ga", "P", "Ga", "P", "Ga", "P", "P", "P", "P", "P", "Ga", "Ga", "Ga", "Ga", "Ga", "Ga", "Ga", "Ga", "P", "P", "P", "P", "P", "P", "Ga", "Ga", "P", "P", "Ga", "Ga", "N", "N", "Mo", "Mo", "N", "N", "Mo", "N", "N", "Mo", "Mo", "N", "Mo", "Mo", "Mo", "N", "N", "Mo", "Mo", "Mo", "Mo", "Mo", "Mo", "Mo", "N", "Mo", "Mo", "N", "N", "N", "N", "N", "N", "N", "N", "N", "N", "N", "N", "N", "N", "N", "N", "N", "Mo", "Mo", "Mo", "Mo", "Mo", "Mo", "Mo", "Mo", "Mo", "N", "N", "N", "N", "N", "N", "N", "N", "N", "Mo", "Mo", "Mo", "Mo", "Mo", "Mo", "Mo", "Mo", "Mo", "N", "N", "N", "N", "N", "N", "N", "N", "N", "Mo", "Mo", "Mo", "Mo", "Mo", "Mo", "Mo", "Mo", "Mo"], "cartesian_positions_angstrom": [[1.022, 2.303, -16.128], [-6.49, 9.602, -16.289], [-1.735, 2.89, -16.054], [-4.577, 3.123, -16.222], [-7.379, 3.906, -16.299], [-6.94, 6.83, -16.208], [-1.226, 5.882, -16.21], [-3.987, 6.443, -15.952], [2.048, 5.016, -16.096], [0.12, 4.153, -16.103], [-8.439, 8.461, -16.204], [0.078, 0.493, -16.099], [-8.707, 5.651, -16.002], [-2.958, 4.57, -16.106], [-5.476, 5.049, -16.072], [-2.467, 7.68, -15.513], [0.638, 6.702, -15.91], [-5.059, 8.136, -15.67], [-7.072, 6.57, -14.156], [-1.448, 2.199, -14.089], [0.261, 3.604, -14.149], [-9.975, 7.343, -14.153], [-8.219, 8.379, -14.115], [-7.462, 3.976, -13.903], [-2.51, 4.567, -14.063], [-4.336, 3.708, -13.969], [-6.944, 9.98, -13.999], [-5.662, 5.15, -13.922], [-8.918, 5.466, -13.946], [0.462, 7.052, -13.846], [-0.351, 0.695, -13.938], [-5.509, 8.095, -13.848], [-0.665, 5.286, -13.837], [-2.217, 7.78, -13.571], [-5.762, 8.369, -11.267], [-1.977, 8.024, -11.471], [1.845, 2.874, -11.652], [-7.658, 9.618, -11.611], [-0.041, 4.376, -11.559], [-3.899, 3.847, -11.511], [-7.634, 4.034, -11.417], [-1.806, 2.733, -11.535], [-5.768, 6.751, -9.611], [-9.641, 6.931, -9.68], [-1.99, 6.666, -9.584], [-3.902, 5.319, -9.676], [-7.756, 5.542, -9.617], [-1.864, 1.396, -9.598], [-7.651, 10.959, -9.648], [0.043, 5.52, -9.57], [-5.774, 8.186, -7.697], [-1.975, 8.147, -7.73], [-9.622, 8.202, -7.704], [-1.894, 2.736, -7.688], [-7.716, 4.116, -7.723], [-7.687, 9.556, -7.734], [-3.877, 4.027, -7.716], [0.022, 4.113, -7.682], [-7.713, 5.454, -5.776], [-5.777, 6.809, -5.785], [-3.867, 5.423, -5.799], [-1.95, 6.803, -5.785], [0.015, 0.0, -5.787], [-9.626, 6.827, -5.783], [0.004, 5.467, -5.769], [-1.912, 1.366, -5.77], [-5.781, 8.175, -3.854], [-7.708, 4.088, -3.854], [-5.781, 2.725, -3.854], [-3.854, 4.088, -3.854], [1.927, 2.725, -3.854], [-7.708, 9.538, -3.854], [-1.927, 2.725, -3.854], [0.0, 4.088, -3.854], [-7.708, 5.45, -1.927], [-5.781, 6.812, -1.927], [-3.854, 5.45, -1.927], [-1.927, 6.812, -1.927], [0.0, 0.0, -1.927], [-9.634, 6.812, -1.927], [0.0, 5.45, -1.927], [-1.927, 1.362, -1.927], [-5.781, 8.175, 0.0], [-7.708, 4.088, 0.0], [-1.927, 8.175, 0.0], [-3.854, 4.088, 0.0], [1.927, 2.725, 0.0], [-7.708, 9.538, 0.0], [-1.927, 2.725, 0.0], [0.0, 4.088, 0.0], [-7.708, 5.45, 1.927], [-5.781, 6.812, 1.927], [-3.854, 5.45, 1.927], [-1.927, 6.812, 1.927], [0.0, 0.0, 1.927], [-9.634, 6.812, 1.927], [0.0, 5.45, 1.927], [-1.927, 1.362, 1.927], [-5.781, 8.175, 3.854], [-7.708, 4.088, 3.854], [-5.781, 2.725, 3.854], [-3.854, 4.088, 3.854], [1.927, 2.725, 3.854], [-7.708, 9.538, 3.854], [-1.927, 2.725, 3.854], [0.0, 4.088, 3.854], [-7.723, 5.445, 5.776], [-5.792, 6.805, 5.782], [-3.847, 5.461, 5.772], [-1.914, 6.814, 5.77], [-0.008, 0.002, 5.775], [-9.642, 6.818, 5.797], [0.007, 5.439, 5.797], [-1.928, 1.368, 5.782], [-3.83, 4.121, 7.699], [-7.715, 4.034, 7.673], [-7.725, 9.553, 7.711], [-0.007, 4.096, 7.749], [-1.932, 2.728, 7.711], [-1.879, 8.183, 7.689], [-5.82, 8.164, 7.712], [-9.65, 8.187, 7.731], [-3.796, 5.534, 9.589], [-7.773, 5.398, 9.561], [-7.763, 10.987, 9.58], [0.029, 5.425, 9.721], [-5.808, 6.73, 9.609], [-1.864, 6.855, 9.612], [-1.969, 1.411, 9.653], [-9.647, 6.785, 9.654], [-7.72, 9.502, 11.392], [-3.819, 4.285, 11.517], [-1.808, 8.258, 11.492], [-5.871, 8.148, 11.454], [-7.727, 4.102, 11.552], [-0.01, 4.012, 11.642], [-9.617, 8.177, 11.567], [-2.027, 2.656, 11.693], [-6.309, 7.349, 13.446], [-9.283, 7.447, 13.474], [-4.402, 5.057, 13.795], [-7.88, 5.689, 13.696], [-3.298, 6.732, 13.662], [-9.666, 4.661, 13.822], [-7.633, 9.186, 13.849], [-0.478, 6.078, 13.841], [2.484, 5.251, 13.964], [-4.35, 8.493, 13.935], [0.528, 4.531, 14.063], [-6.335, 4.31, 13.984], [-1.552, 7.651, 14.043], [-2.398, 1.802, 14.193], [0.511, 0.914, 14.105], [-0.57, 2.791, 14.284], [-3.498, 3.49, 14.232], [-6.463, 7.346, 15.48], [-9.036, 7.659, 15.53], [-9.651, 4.921, 15.84], [-3.367, 6.615, 15.858], [-7.012, 4.455, 15.858], [2.464, 5.537, 16.015], [-0.234, 6.282, 16.041], [1.341, 3.827, 15.994], [-0.716, 3.513, 16.214], [-3.82, 3.887, 16.313], [0.645, 1.08, 16.181], [-2.004, 5.018, 16.334], [-5.186, 5.584, 16.142], [-7.446, 8.973, 16.211], [-4.589, 8.393, 16.154], [-1.712, 7.963, 16.178], [-2.321, 1.951, 16.424], [-7.984, 6.164, 16.453], [-3.237, 6.664, 18.226], [-3.591, 3.764, 18.426], [-0.292, 6.36, 18.221], [-6.148, 7.223, 18.325], [-6.854, 4.418, 18.268], [-9.351, 7.998, 18.298], [-9.687, 4.911, 18.213], [-0.765, 3.046, 18.397], [2.785, 5.26, 18.306], [-8.017, 6.286, 18.475], [-4.382, 8.353, 18.462], [-4.936, 5.358, 18.194], [-11.005, 6.654, 18.348], [-7.426, 8.932, 18.435], [-2.138, 1.546, 18.546], [0.934, 4.292, 18.083], [-1.536, 8.176, 18.21], [-1.687, 4.874, 18.468], [-5.296, 5.541, 20.388], [-1.562, 7.67, 20.305], [-2.094, 4.894, 20.599], [-8.093, 5.94, 20.727], [-4.884, 8.687, 20.453], [0.593, 1.137, 21.056], [-7.687, 9.126, 20.648], [-2.736, 2.077, 20.515], [0.984, 4.025, 20.311], [-6.106, 10.431, 20.258], [-6.593, 7.318, 20.337], [-6.696, 3.924, 20.39], [2.576, 5.339, 20.668], [-9.33, 7.621, 20.31], [-0.171, 5.83, 20.373], [-0.665, 2.592, 20.462], [-3.409, 6.562, 20.471], [-3.888, 3.776, 20.588], [-6.674, 4.335, 22.543], [-3.101, 6.612, 22.581], [-3.624, 3.595, 22.702], [-9.631, 4.71, 22.707], [-6.127, 7.167, 22.54], [2.864, 5.449, 22.759], [-9.418, 8.118, 22.635], [-0.33, 6.206, 22.448], [-0.713, 3.106, 22.626], [-7.488, 8.724, 22.86], [-7.884, 5.947, 22.895], [-4.263, 8.297, 22.396], [0.966, 4.463, 22.527], [-10.595, 6.504, 23.044], [-1.924, 4.809, 22.876], [-2.257, 1.612, 22.489], [-4.762, 5.374, 22.406], [-1.549, 8.038, 22.396]]}}], "notes_on_the_results": {"notes": ["the relaxation of cell 4 stopped before it had settled, so those values aren't a fully relaxed interface's", "at this strain the contact's ideal crystal is unstable, and distorts in the cell as it does in the bulk; the interface energy is rough, since a thin film needn't distort just as that bulk does, and each 0.03 eV an atom between them is worth about 0.3 J/m², or 58% of the interface energy", "the search could add or remove atoms at the chemical potentials given, as if from a reservoir, and the interface energy includes what that gained; had the two crystals been their only source, with pure elements left over, the same cells would give 0.74 J/m², or less if those elements reacted in turn", "the learned potential has this contact's own cell up to 44% from r²SCAN's, so its choice of cells is less sure"]}, "run_times": ["structure search with the learned potential PET-MAD, 6 runs (102 to 237 atoms): 537 to 1,473 s each on 16 vCPUs (AMD EPYC).", "r²SCAN relaxation in our DFT code, 4 runs (179 to 231 atoms): 809 to 2,948 s each on 16 vCPUs (AMD EPYC, Intel Xeon).", "r²SCAN single point in our DFT code (179 atoms): 720 s on 16 vCPUs (Intel Xeon).", "r²SCAN single point in our DFT code, 2 runs (214 to 231 atoms): 138 to 238 s each on 60 vCPUs (AMD EPYC).", "r²SCAN single point in our DFT code (227 atoms): 168 s on 16 vCPUs (AMD EPYC).", "r²SCAN single points of the bulk references in our DFT code (2 atoms): 6 s on 16 vCPUs (AMD EPYC).", "relaxation of the strained bulk contact with the learned potential PET-MAD, 4 runs (2 atoms): 11 to 12 s each on 4 vCPUs (AMD EPYC).", "relaxations of a shaken bulk supercell with the learned potential PET-MAD, 4 runs (64 to 88 atoms): 67 to 138 s each on 16 vCPUs (AMD EPYC, Intel Xeon).", "r²SCAN relaxation of a bulk supercell of the contact in our DFT code, 4 runs (64 to 88 atoms): 349 to 544 s each on 16 vCPUs (AMD EPYC, Intel Xeon).", "r²SCAN single point of a bulk supercell of the contact in our DFT code, 8 runs (64 to 88 atoms): 14 to 145 s each on 16 vCPUs (AMD EPYC, Intel Xeon)."]}